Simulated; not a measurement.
{"formula": "BaNiC2", "space_group": "Amm2", "property": "lattice thermal conductivity", "of": {"temperature_K": 300}, "method": {"name": "the phonons' Boltzmann equation with three-phonon, four-phonon and isotope scattering, and wave-like tunnelling between branches, on forces from r²SCAN", "program": "The DFT code, phono3py 4.13 and FourPhonon 1.3, with our own scripts for the force constants", "known_error": "In our test of r²SCAN near 300 K on 44 crystals that are bonded in three dimensions, it lay typically 13% above single crystals' measured values and 50% above polycrystals', and one in ten was off by a factor of 2."}, "notes": ["The conductivity is a mean over directions, for the perfect lattice as it is at 0 K, whether or not that survives to this temperature.", "The force constants were fitted to the forces in 192 randomly displaced supercells, with Born charges found by perturbation theory with r²SCAN.", "The strongest bonds set the cubic forces' share, which says little of a loosely held atom.", "The carriers' medians are weighted by the heat that each mode carries, and that of the free path needn't be the product of the other two. These medians follow whichever modes still carry the heat, so more scattering can raise them.", "Branches are counted from the lowest at each wavevector.", "The phonons' mesh has 4,290 wavevectors, and a listed mode's share of the heat is that of all its equivalent wavevectors together. The modes nearest Γ also stand for the longer waves that the mesh misses, so their shares, and those of the lowest frequencies, depend on the mesh.", "The grains' walls are taken to scatter every phonon. The values by axis within one grain include tunnelling.", "The crystal is taken as perfectly ordered, and any mixing of its elements on one kind of site, as in a solid solution, would usually lower the conductivity, and greatly if their masses differ widely.", "Wavevectors q are in the reciprocal axes of the conventional cell.", "The remaining notes are on the crystal's structure and ground state.", "In an intermetallic compound, boride, carbide or silicide of a transition metal, the gap in r²SCAN can be too wide as well as too narrow."], "caution": "The crystal's structure or ground state is in some doubt; see the notes after the results.", "values": {"conductivity_W_per_m_K": 12, "conductivity_by_axis_W_per_m_K": {"a": 9.2, "b": 13, "c": 13}, "isotopically_pure_conductivity_W_per_m_K": 12, "conductivity_in_100_nm_grains_W_per_m_K": 6.9, "conductivity_by_axis_within_one_100_nm_grain_W_per_m_K": {"a": 4.9, "b": 7.8, "c": 8.1}, "frequency_below_which_heat_is_carried_in_100_nm_grains_cm-1": {"50%": 100, "90%": 310}, "percent_of_heat_by_the_lowest_three_branches_in_100_nm_grains": 61, "lattice_thermal_diffusivity_mm2_per_s": 5.6, "isochoric_heat_capacity_MJ_per_m3_K": 2.06, "heat_carriers": {"median_free_path_nm": 54, "median_speed_km_per_s": 2.7, "median_lifetime_ps": 19, "percent_of_heat_capacity_that_carries_half_the_heat": 1.7}, "frequency_below_which_heat_is_carried_cm-1": {"50%": 70, "90%": 179}, "percent_of_heat_by_frequency_cm-1": {"0 to 50": 34, "50 to 100": 32, "100 to 150": 16, "150 to 200": 10, "200 to 250": 0, "250 to 300": 1, "300 to 350": 3, "over 350": 4}, "percent_of_heat_by_branch": {"1": 20, "2": 19, "3": 35, "4": 7, "5": 8, "6": 3, "7 to 12": 8}, "modes_that_carry_the_most_heat": [{"branch": 3, "at": "q = (0, 0, 1/11)", "equivalent_wavevectors": 2, "frequency_cm-1": 26, "speed_km_per_s": 5.3, "lifetime_ps": 230, "percent_of_heat": 3.0}, {"branch": 3, "at": "q = (0, 1/13, 0)", "equivalent_wavevectors": 2, "frequency_cm-1": 33, "speed_km_per_s": 5.7, "lifetime_ps": 150, "percent_of_heat": 2.8}, {"branch": 3, "at": "q = (1/15, 1/13, 0)", "equivalent_wavevectors": 4, "frequency_cm-1": 39, "speed_km_per_s": 5.1, "lifetime_ps": 84, "percent_of_heat": 1.9}, {"branch": 3, "at": "q = (1/15, 0, 0)", "equivalent_wavevectors": 2, "frequency_cm-1": 26, "speed_km_per_s": 5.0, "lifetime_ps": 140, "percent_of_heat": 1.7}, {"branch": 1, "at": "q = (1/15, 0, 1/11)", "equivalent_wavevectors": 4, "frequency_cm-1": 21, "speed_km_per_s": 2.9, "lifetime_ps": 230, "percent_of_heat": 1.6}, {"branch": 3, "at": "q = (1/15, 1/13, 1/11)", "equivalent_wavevectors": 8, "frequency_cm-1": 48, "speed_km_per_s": 5.1, "lifetime_ps": 39, "percent_of_heat": 1.6}, {"branch": 2, "at": "q = (0, 1/13, 1/11)", "equivalent_wavevectors": 4, "frequency_cm-1": 25, "speed_km_per_s": 3.2, "lifetime_ps": 160, "percent_of_heat": 1.4}, {"branch": 3, "at": "q = (1/15, 0, 1/11)", "equivalent_wavevectors": 4, "frequency_cm-1": 36, "speed_km_per_s": 5.0, "lifetime_ps": 61, "percent_of_heat": 1.2}], "heat_capacity_weighted_anharmonic_linewidth_percent_of_frequency": 1.4, "cubic_forces_at_classical_thermal_displacements_percent_of_harmonic": 18, "four_phonon_percent_of_heat_carrying_phonons_scattering": 6, "tunnelling_percent_of_conductivity": 0}, "structure": {"cell": {"a": 4.395, "b": 4.628, "c": 6.192}, "sites": [["Ba", "2a", 0, 0, 0], ["Ni", "2b", 0.5, 0, 0.3761], ["C", "4e", 0.5, 0.1431, 0.6822]], "relaxed_in": "r²SCAN", "starting_structure": "a calculated one from the Alexandria database"}, "ground_state": {"method": "r²SCAN", "program": "dft", "energy_above_hull_meV_per_atom": 51, "magnetic_order": "none"}, "notes_on_the_results": {"notes": ["The conductivity would be 2% lower in the relaxation-time approximation.", "Our own correction for the longest sound waves, which phono3py's mesh samples poorly, gives 9% of the conductivity.", "No value is given without four-phonon scattering, since it came out over three times as high or unphysical, as can happen where a mode has almost no three-phonon decay on the mesh.", "By the fitted force constants, the lowest optical mode at Γ is 130 cm⁻¹, moving the atoms mostly along c, with 51% of its kinetic energy on Ni, 37% on Ba and 12% on C; and the lowest mode of the waves that double the cell, at q = (1/2, 0, 1), is 76 cm⁻¹, with 76% of its kinetic energy on Ba, 13% on Ni and 11% on C. A mode can be low because its atoms are heavy, so these shares needn't show which atom is held most loosely.", "A separate calculation of its harmonic spectrum, by frozen waves, found no imaginary mode at its own wavevectors.", "The remaining notes are on the crystal's structure and ground state.", "Another structure of this formula, one from our own calculations in space group P4/nmm, lies 22 meV per atom below the crystal."]}, "run_times": {"this_property": ["Drawing of randomly displaced supercells: 1 s on 4 vCPUs (AMD EPYC).", "r²SCAN single point, 180 runs: from 7 s (20 atoms, 60 k-points) to 35 s (32 atoms, 96 k-points) on 16 vCPUs, summing to 43 min.", "r²SCAN single point, 16 runs: from 19 s (16 atoms, 63 k-points) to 28 s (20 atoms, 48 k-points) on 4 vCPUs (AMD EPYC), summing to 6.0 min.", "r²SCAN DFPT permittivity and Born charges with their ground state (4 atoms, 576 k-points, 2,352-point k-mesh for the density and further k-points of its own for the field's response): 32 s on 16 vCPUs (AMD EPYC).", "phono3py and FourPhonon, phonon Boltzmann transport with three-phonon scattering and randomly sampled four-phonon processes, after a fit of force constants to given forces (4 atoms, 4,290 three-phonon q-points): 6.9 min on 16 vCPUs (AMD EPYC).", "Together these used 14 vCPU-hours."]}}